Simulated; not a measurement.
{"formula": "Sr2PrCu2GaO7", "space_group": "Ima2", "property": "surface energy and band edges", "of": {"face": "(1 0 1)", "terminations": ["2 O, with Pr at 0.96 Å beneath it as cut", "Cu, with O at 0.30 Å, SrO at 0.41 Å and GaO at 1.15 Å beneath it as cut"]}, "method": {"name": "r²SCAN on a slab", "program": "our DFT code"}, "notes": ["The cut isn't flat, but goes round some atoms.", "The cut breaks 12.2 Sr–O (2.63 to 2.93 Å), 6.1 Cu–O (1.95 to 1.96 Å), 6.1 Pr–O (2.48 to 2.52 Å) and 1.5 Ga–O (1.90 Å) bonds per nm², for the two new faces together.", "The slab's two sides differ, so its energy and stress are their means, and any pair of numbers is in the order of the terminations.", "The slab is bare and stoichiometric. A learned potential (PET-OMat) chose its cut.", "The remaining notes are on the crystal's structure and ground state.", "Pr is calculated as trivalent, with its 4f electrons held in the core, so their moment and levels are left out. Its PAW file is pslibrary's, regenerated with an added f projector that was set by agreement with VASP.", "Pr's filled 4f level can really lie above the anions' bands, and narrow the gap greatly.", "r²SCAN can choose the wrong magnetic order, or give one to a crystal that really has none."], "caution": "Some of these results are doubtful; see the notes after them.", "structure": {"cell": {"a": 23.065, "b": 5.551, "c": 5.438}, "sites": [["Sr", "8c", 0.1528, 0.0178, 0], ["Pr", "4a", 0, 0, 0.0035], ["Cu", "8c", 0.0768, 0.5011, 0.0039], ["Ga", "4b", 0.25, 0.5707, 0.9645], ["O", "4b", 0.25, 0.6247, 0.6198], ["O", "8c", 0.0671, 0.2481, 0.2525], ["O", "8c", 0.0696, 0.7503, 0.7545], ["O", "8c", 0.1774, 0.0468, 0.5282]], "relaxed_in": "r²SCAN", "starting_structure": "a calculated one from the Materials Project", "slab": {"atoms": 78, "thickness_A": 15.9, "surface_cell": {"a": 5.55, "b": 12.17, "gamma": 103.2}}}, "values": {"mean_surface_energy_J_per_m2": null, "ionisation_energy_eV": null, "electron_affinity_eV": null}, "ground_state": {"method": "r²SCAN", "program": "our DFT code", "energy_above_hull_meV_per_atom": 0, "magnetic_order_without_4f_moments": "antiferromagnetic"}, "notes_on_the_results": {"notes": ["As cut, the slab has an electric field inside, from a polar cut or from charge that passes between its sides, and it wasn't relaxed. Another termination of this face needn't have one. Such a field tilts a slab's levels, and makes its energy depend on its thickness. So its figures are unreliable, and none is given as a value.", "The remaining notes are on the crystal's structure and ground state.", "Without a U, the gap in r²SCAN of a compound with moments on an open d shell can be several times too narrow."], "on_the_method": {"known_error": "None applies, since it gives no value."}}, "run_times": {"this_property": ["The learned potential PET-OMat, first guess at the structure, which DFT may not use (26 atoms): 11 s on 4 vCPUs (Intel Xeon).", "The learned potential PET-OMat, screening and relaxations of candidate slabs, 6 runs: from 57 s (at most 96 atoms, 1 face) to 5.1 min (at most 200 atoms, 6 faces) on 16 vCPUs, summing to 14 min.", "Our DFT code, r²SCAN single point, 26 runs (spin-polarised): from 59 s (26 atoms, 104 k-points) to 20 min (104 atoms, 28 k-points, cell with vacuum) on 16 vCPUs, summing to 2.6 h.", "Our DFT code, r²SCAN single point, 7 runs (spin-polarised, cell with vacuum): from 11 min (130 atoms, 40 k-points) to 24 min (156 atoms, 28 k-points) on 32 vCPUs, summing to 2.0 h.", "Our DFT code, r²SCAN relaxation in a fixed cell, 6 runs (spin-polarised, cell with vacuum): from 3.6 min (78 atoms, 10 k-points, 7 steps) to 9.5 min (104 atoms, 15 k-points, 6 steps) on 16 vCPUs (AMD EPYC), summing to 35 min.", "Our DFT code, r²SCAN relaxation in a fixed cell, 3 runs (spin-polarised, cell with vacuum): from 7.5 min (130 atoms, 21 k-points, 6 steps) to 21 min (156 atoms, 15 k-points, 7 steps) on 32 vCPUs, summing to 46 min.", "Our DFT code, HSE06 single point with band energies (26 atoms, 25 k-points, bands at 5 k-points, spin-polarised): 28 min on 16 vCPUs (AMD EPYC).", "Our DFT code, r²SCAN single point with band energies (26 atoms, 25 k-points, bands at 1 k-point, spin-polarised): 89 s on 4 vCPUs (AMD EPYC).", "Our DFT code, r²SCAN single point with band energies (26 atoms, 64 k-points, bands at 1 k-point, spin-polarised): 24 s on 16 vCPUs (AMD EPYC).", "Our DFT code, HSE06 single point, with its SCF unconverged, 2 runs (spin-polarised, cell with vacuum): 21 min (78 atoms, 8 k-points) and 62 min (104 atoms, 6 k-points) on 32 vCPUs.", "Our DFT code, HSE06 single point (104 atoms, 6 k-points, spin-polarised, cell with vacuum): 6.0 h on 32 vCPUs (Intel Xeon).", "Our DFT code, HSE06 single point, unfinished, 2 runs (78 atoms, 8 k-points, spin-polarised, cell with vacuum): 5.0 h each on 32 vCPUs (AMD EPYC).", "Together these used 708 vCPU-hours.", "These runs were for 7 cuts of its faces together."]}}